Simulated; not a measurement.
{"formula": "CaMg3GeN4", "space_group": "I4_1/a", "property": "electric field gradients and quadrupole couplings", "method": {"name": "r²SCAN", "program": "dft", "known_error": "In our tests on 74 crystals, 83 quadrupole couplings of various elements lay typically 10% from the measured ones, and within 25% four times in five, though small ones can be far off."}, "notes": ["The gradients are for atoms at rest. Vzz is the tensor's principal value of largest size. A coupling is the size of eQVzz/h, for the isotope's tabulated quadrupole moment Q (Stone, IAEA, INDC(NDS)-0833, 2021). A site's number counts its element's sites in the structure's order.", "The remaining notes are on the crystal's structure and ground state.", "The gap in r²SCAN is typically 20 to 30% too narrow, by our tests."], "structure": {"origin_choice": 2, "cell": {"a": 11.632, "c": 13.499}, "sites": [["Ca", "16f", 0.2309, 0.0108, 0.4041], ["Mg", "16f", 0.003, 0.1069, 0.3182], ["Mg", "16f", 0.0184, 0.089, 0.0604], ["Mg", "16f", 0.0276, 0.0923, 0.5611], ["Ge", "16f", 0.0348, 0.0749, 0.8056], ["N", "16f", 0.0535, 0.4047, 0.9205], ["N", "16f", 0.0622, 0.4264, 0.6943], ["N", "16f", 0.0858, 0.4214, 0.1842], ["N", "16f", 0.0923, 0.4211, 0.4486]], "relaxed_in": "r²SCAN", "starting_structure": "a guess, made by putting other elements into another crystal's structure, and relaxing or resizing it with learned potentials"}, "values": {"sites": {"Ca": {"Vzz_1e21_V_per_m2": 2.44, "asymmetry": 0.51, "isotope": "43Ca", "quadrupole_coupling_size_MHz": 2.4, "highest_NQR_line_MHz": 0.502}, "Mg1": {"Vzz_1e21_V_per_m2": 2.45, "asymmetry": 0.51, "isotope": "25Mg", "quadrupole_coupling_size_MHz": 11.8, "highest_NQR_line_MHz": 3.38}, "Mg2": {"Vzz_1e21_V_per_m2": 2.53, "asymmetry": 0.29, "isotope": "25Mg", "quadrupole_coupling_size_MHz": 12.2, "highest_NQR_line_MHz": 3.6}, "Mg3": {"Vzz_1e21_V_per_m2": 2.31, "asymmetry": 0.71, "isotope": "25Mg", "quadrupole_coupling_size_MHz": 11.1, "highest_NQR_line_MHz": 3.08}, "Ge": {"Vzz_1e21_V_per_m2": 3.68, "asymmetry": 0.71, "isotope": "73Ge", "quadrupole_coupling_size_MHz": 17.4, "highest_NQR_line_MHz": 2.78}, "N1": {"Vzz_1e21_V_per_m2": 3.85, "asymmetry": 0.43, "Vzz_axis": "towards a neighbouring Ge", "isotope": "14N", "quadrupole_coupling_size_MHz": 1.9, "highest_NQR_line_MHz": 1.63}, "N2": {"Vzz_1e21_V_per_m2": 3.65, "asymmetry": 0.43, "Vzz_axis": "towards a neighbouring Ge", "isotope": "14N", "quadrupole_coupling_size_MHz": 1.81, "highest_NQR_line_MHz": 1.55}, "N3": {"Vzz_1e21_V_per_m2": 2.51, "asymmetry": 0.1, "Vzz_axis": "at 12° to its shortest bond (to Ge)", "isotope": "14N", "quadrupole_coupling_size_MHz": 1.24, "highest_NQR_line_MHz": 0.959}, "N4": {"Vzz_1e21_V_per_m2": 3.72, "asymmetry": 0.07, "Vzz_axis": "at right angles to c (towards a neighbouring Ge)", "isotope": "14N", "quadrupole_coupling_size_MHz": 1.84, "highest_NQR_line_MHz": 1.41}}}, "ground_state": {"method": "r²SCAN", "program": "dft", "energy_above_hull_meV_per_atom": 0, "magnetic_order": "none"}, "notes_on_the_results": {"notes": ["By Löwdin's projections, N1's p orbital along the axis of Vzz holds 1.43 electrons, and the two across it 1.67 each on average; N2's p orbital along the axis of Vzz holds 1.42 electrons, and the two across it 1.66 each on average; N4's p orbital along the axis of Vzz holds 1.44 electrons, and the two across it 1.65 each on average. These counts move charge from anions to cations, so they compare only between sites with like neighbours, and to about 0.03 electron. In our tests such counts followed large changes of a gradient, but not always those of about 10%."]}, "run_times": {"this_property": ["r²SCAN single point with electric field gradients (72 atoms, 4×4×4 k-mesh): 37 s on 16 vCPUs (Intel Xeon).", "r²SCAN single point (72 atoms, 4×4×4 k-mesh): 94 s on 16 vCPUs (Intel Xeon).", "Together these used 35 vCPU-minutes."]}}